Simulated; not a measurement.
{"formula": "MnSe", "space_group": "P6_3mc", "property": "band gap", "method": {"name": "HSE06, without phonons or spin–orbit coupling", "program": "dft", "known_error": "In our tests on eight chalcogenides of divalent manganese, HSE06 missed the measured gap by 0.3 eV on average, and was about 1 eV too narrow in the one oxide."}, "notes": ["Whether the gap is direct is judged in the zone of the magnetic cell, which is twice as large as the crystal's primitive cell and folds its bands.", "Excitations within a partly filled d shell can absorb light far below this gap.", "The remaining notes are on the crystal's structure and ground state.", "r²SCAN can choose the wrong magnetic order, or give one to a crystal that really has none."], "caution": "The crystal's structure or ground state is in some doubt; see the notes after the results.", "structure": {"cell": {"a": 4.132, "c": 6.769}, "sites": [["Mn", "2b", "1/3", "2/3", 0], ["Se", "2b", "1/3", "2/3", 0.3745]], "relaxed_in": "r²SCAN", "starting_structure": "a measured one from the Crystallography Open Database"}, "values": {"band_gap_eV": 3.28, "gap_type": "indirect", "least_direct_gap_eV": 3.32}, "measured": ["The measured band gap is about 3.4 eV, from excitonic transitions, at a low temperature, by optical reflectivity, on a superlattice of 50 nm MnSe and 10 nm CdSe layers, taken here to be of the form with space group P6_3mc (Grzybowski et al., arXiv:2611.09509, 2026).", "A measured gap includes the effects of vibrations and of spin–orbit coupling, which usually narrow it, and an optical one is lower again by the exciton's binding. Where the gap is indirect, a value that isn't said to be direct or indirect may be the lowest direct gap.", "Measured on MnSe (P63mc): band gap 3.5 eV (nanostructure, optical gap)."], "ground_state": {"method": "r²SCAN", "program": "dft", "energy_above_hull_meV_per_atom": 0, "band_gap_eV": 2.38, "magnetic_order": "antiferromagnetic"}, "notes_on_the_results": {"notes": ["The remaining notes are on the crystal's structure and ground state.", "In its magnetic order, a distortion strains the crystal by up to 0.5%, which is averaged out in the structure that is given."]}, "run_times": {"this_property": ["HSE06 single point with band energies (8 atoms, 45 k-points, bands at 4 k-points, spin-polarised): 2.6 min on 16 vCPUs (AMD EPYC)."]}}